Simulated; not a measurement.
{"formula": "Bi2ZnVO6", "space_group": "Cm", "property": "Bader charges", "method": {"name": "r²SCAN+U (U = 1 eV on V), with Bader's analysis of the density", "program": "our DFT code", "known_error": "In our tests on over 100 crystals, our DFT code's and VASP's mean charges of an element differed by 0.01 e in the median, and by about 0.3 e at most, in perchlorates, where our DFT code's match a calculation with all the electrons."}, "notes": ["Sites are numbered by element in the order of the structure's list, and are given only where an element's atoms differ by 0.05 e or more.", "A Bader charge is not an oxidation state: in a salt it's usually smaller, and in an alloy it also counts how the atoms share the space.", "Our own script averages the atoms' charges, and gives any maximum of the density on a bond between two like atoms of a non-metal or metalloid to those atoms.", "The values leave out spin–orbit coupling.", "The remaining notes are on the crystal's structure and ground state.", "With spin–orbit coupling a gap in r²SCAN+U is usually too narrow, so it needn't be nearer the real one than the gap without.", "r²SCAN+U can choose the wrong magnetic order, or give one to a crystal that really has none.", "A U can give moments to a compound with one d electron that really has none, as it does the metal SrVO₃, and VO₂, whose ions really pair."], "structure": {"cell": {"a": 7.605, "b": 7.467, "c": 6.011, "beta": 127.64}, "sites": [["Bi", "4b", 0, 0.2367, 0], ["Zn", "2a", 0.0541, 0, 0.5527], ["V", "2a", 0.5629, 0, 0.5966], ["O", "2a", 0.3922, 0, 0.7305], ["O", "2a", 0.3851, 0, 0.2432], ["O", "2a", 0.8702, 0, 0.7045], ["O", "2a", 0.8988, 0, 0.1598], ["O", "4b", 0.1351, 0.2531, 0.7267]], "relaxed_in": "r²SCAN+U (U = 1 eV on V)", "starting_structure": "a calculated one from the Alexandria database"}, "values": {"mean_charges_e": {"Bi": 1.93, "Zn": 1.35, "V": 2.13, "O": -1.22}, "charges_of_unlike_sites_e": {"O1": -1.24, "O2": -1.1, "O3": -1.24, "O4": -1.3, "O5": -1.24}, "mean_basin_volumes_Å3": {"Bi": 19.3, "Zn": 10.0, "V": 7.6, "O": 13.2}}, "ground_state": {"method": "r²SCAN+U", "program": "our DFT code", "energy_above_hull_meV_per_atom": 28, "magnetic_order": "antiferromagnetic"}, "run_times": {"this_property": ["Our DFT code, r²SCAN+U single point with Bader charges (20 atoms, 144 k-points, spin-polarised): 72 s on 16 vCPUs (AMD EPYC)."]}}